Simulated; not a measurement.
{"formula": "Mo3Al", "space_group": "Pm-3n", "property": "a structure, formation energy and energy above competing phases from up to four learned potentials", "method": {"name": "a look by learned potentials, starting from the crystal as relaxed in r²SCAN", "program": "UPET 0.3.1; MACE 0.3.16; ASE 3.30", "run_in": "the learned potential PET-MAD", "as_run": ["Learned potentials relaxed the crystal again, with its symmetry kept, so the structure and all values here come from their relaxations and not from DFT's. They give no moments and no gap. This is PET-MAD's structure."], "in_general": "Up to four learned potentials, and not DFT, relax the crystal, its elements and its likeliest competing phases: PET-MAD 1.6 and PET-OMATPES, which learned r²SCAN, and PET-OMat and MACE-MPA-0, which learned PBE. The first that suits it gives the values. None has dispersion or tells magnetic orders apart. For nine in ten dense, nonmagnetic crystals, volume was within 1% of r²SCAN's, and energy above competing phases within 25 meV per atom. ASE relaxes each structure, and our own scripts compare their energies. A gas is taken as a solid, with a fixed correction to r²SCAN's gas in the potentials that learned that functional."}, "notes": ["potential | learned from | space group | volume (Å³ per atom) | formation energy (eV per atom) | height above the lowest mixture (meV per atom)", "Fixed settings of the potentials' relaxations of a crystal and its competing phases, unless a run says otherwise: BFGS moves the atoms and the cell together, in steps of up to 0.15 Å, until the forces are under 0.003 eV/Å or ten energies in a row lie within 0.04 meV per atom. It stops after 300 steps, or fewer in a cell of over 20 atoms, and has then settled only if its energy moved by under 2 meV per atom in the last fifth of those steps."], "structure": {"cell": {"a": 4.946}, "sites": [["Mo", "6c", 0.25, 0, 0.5], ["Al", "2a", 0, 0, 0]], "relaxed_in": "r²SCAN", "starting_structure": "a calculated one from the Materials Project"}, "values": {"volume_in_a_learned_potential_at_its_own_relaxed_structure_in_Å³_per_atom": 15.23, "formation_energy_in_a_learned_potential_at_its_own_relaxed_structures_in_eV_per_atom": -0.249, "energy_above_competing_phases_in_a_learned_potential_at_its_own_relaxed_structures_in_meV_per_atom": -107}, "notes_on_the_results": {"notes": ["Learned potentials relaxed the crystal again, with its symmetry kept, so the structure and all values here come from their relaxations and not from DFT's. They give no moments and no gap. This is PET-MAD's structure.", "Relaxed Mo₃Al: space group Pm-3n, 8 atoms in the primitive cell, 15.23 Å³ per atom, 8.58 g/cm³", "{\"group\": \"Pm-3n\", \"cell\": {\"a\": 4.958}, \"sites\": [[\"Mo\", \"6c\", 0.25, 0, 0.5], [\"Al\", \"2a\", 0, 0, 0]]}", "Neighbours: Mo has 10 Mo (2 at 2.48 and 8 at 3.04 Å) and 4 Al at 2.77 Å. Al has 12 Mo at 2.77 Å [icosahedron].", "PET-MAD | r²SCAN | Pm-3n | 15.23 | −0.249 | −107", "PET-OMATPES | r²SCAN | Pm-3n | 15.17 | −0.237 | −110", "PET-OMat | PBE | Pm-3n | 15.25 | −0.208 | −89", "MACE-MPA-0 | PBE | Pm-3n | 15.33 | −0.245 | −120", "Each potential's energies are on its own scale. It relaxed the elements too, and the listed phases that were likeliest to compete: 5 compounds of other formulas. In PET-MAD the energy above these competing phases is −107 meV per atom, which is the height above the mixture.", "In PET-MAD, PET-OMat and MACE-MPA-0, the lowest mixture is 75% Mo₂Al (structure by analogy, space group I4/mmm) and 25% elemental Mo (space group Im-3m), by atoms. In PET-OMATPES, it is 66% elemental Mo (space group Im-3m) and 34% Mo₃Al₈ (from the Materials Project, space group C2/m), by atoms.", "Relaxing the crystal took 2 steps in PET-MAD, 2 steps in PET-OMATPES (from PET-MAD's result), 2 steps in PET-OMat and 3 steps in MACE-MPA-0."]}, "run_times": {"this_calculation": ["The learned potentials MACE-MPA-0, PET-MAD, PET-OMat and PET-OMATPES, relaxation in each, 10 runs: from 16 s (1 atom) to 44 s (16 atoms) on 4 vCPUs, summing to 5.0 min."]}}